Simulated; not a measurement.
{"formula": "Mg4Pt2GaAl", "space_group": "P-6m2", "property": "relaxed structure and formation energy", "method": {"name": "r²SCAN", "program": "dft", "known_error": "On alloys and other crystals with few anions or none in our tests, it missed measured formation enthalpies by 0.05 eV per atom and volumes by 1.5% on average. Its competing phases and elements may have used any of our builds. Put on one zero, their energies agreed within 0.13 meV per atom in nine of ten, but about one magnetic run in fifty ended in another state."}, "notes": ["A learned potential took the relaxation's first steps, and DFT finished it. No distortion of lower symmetry was looked for, except any that an order of spins or orbitals brings, so the crystal may be unstable against one.", "The values with spin–orbit coupling rest on a further run, with no atom moved. All the others leave it out.", "The hull is built from a list of measured and predicted phases of these elements, in the same method. Most of those were relaxed by a learned potential and then loosely by DFT, which in a few left the potential's cell as it was.", "In our tests the cohesive energies of 22 transition metals missed by 0.4 eV per atom on average, and a compound carries its elements' errors in proportion.", "The states at the Fermi level are averaged over about 0.1 eV.", "A label such as Mg1 counts that element's sites, in the structure's order.", "Our list of phases has no other structure of this formula, so none was compared."], "structure": {"cell": {"a": 4.354, "c": 8.624}, "sites": [["Mg", "2g", 0, 0, 0.332], ["Mg", "2h", "1/3", "2/3", 0.1676], ["Pt", "1a", 0, 0, 0], ["Pt", "1d", "1/3", "2/3", 0.5], ["Ga", "1e", "2/3", "1/3", 0], ["Al", "1f", "2/3", "1/3", 0.5]], "relaxed_in": "r²SCAN", "before_relaxation": {"source": "a calculated one from the Open Quantum Materials Database", "space_group": "P-6m2", "cell": {"a": 4.399, "c": 8.593}, "sites": [["Mg", "2g", 0, 0, 0.331], ["Mg", "2h", "1/3", "2/3", 0.169], ["Pt", "1a", 0, 0, 0], ["Pt", "1d", "1/3", "2/3", 0.5], ["Ga", "1e", "2/3", "1/3", 0], ["Al", "1f", "2/3", "1/3", 0.5]]}}, "values": {"formation_energy_eV_per_atom": -0.734, "energy_above_hull_meV_per_atom": 0, "cohesive_energy_eV_per_atom": 3.81, "band_gap_eV": 0.0, "states_at_fermi_level_per_eV_per_atom": 0.27, "unenhanced_sommerfeld_coefficient_mJ_per_K2_per_mol_of_atoms": 0.63, "density_g_per_cm3": 6.85, "volume_Å3_per_atom": 17.7, "magnetic_order": "none", "formation_energy_with_spin_orbit_eV_per_atom": -0.725, "band_gap_with_spin_orbit_eV": 0.0, "states_at_fermi_level_with_spin_orbit_per_eV_per_atom": 0.25, "dimensions_of_bonding": 3, "is_polar": false, "nearest_neighbours_Å": {"Pt–Al": 2.51, "Pt–Ga": 2.51, "Mg–Pt": 2.86}, "neighbours": {"Mg1": "4 Pt (1 at 2.86 and 3 at 2.90 Å), 4 Mg (3 at 2.89 and 1 at 2.90 Å) and 3 Al at 2.90 Å", "Mg2": "4 Pt (1 at 2.87 and 3 at 2.90 Å), 4 Mg at 2.89 Å and 3 Ga at 2.90 Å", "Pt1": "3 Ga at 2.51 Å and 8 Mg (2 at 2.86 and 6 at 2.90 Å)", "Pt2": "3 Al at 2.51 Å and 8 Mg (2 at 2.87 and 6 at 2.90 Å)", "Ga": "3 Pt at 2.51 Å and 6 Mg at 2.90 Å", "Al": "3 Pt at 2.51 Å and 6 Mg at 2.90 Å"}, "lowest_mixture_of_other_formulas": [{"formula": "Mg2PtAl", "space_group": "P6_3/mmc", "share_of_atoms": 0.5, "formation_energy_eV_per_atom": -0.759, "structure_is_from": "OQMD"}, {"formula": "Mg2PtGa", "space_group": "P6_3/mmc", "share_of_atoms": 0.5, "formation_energy_eV_per_atom": -0.709, "structure_is_from": "OQMD"}], "energy_above_that_mixture_meV_per_atom": 0}, "notes_on_the_results": {"notes": ["The formation energy is relative to hcp Mg, fcc Pt, α-Ga and fcc Al.", "No moments survive from a start with parallel spins."]}, "run_times": {"relaxation_and_ground_state": ["The learned potential PET-MAD, first guess at the structure, which DFT may not use (8 atoms): 15 s on 4 vCPUs (AMD EPYC).", "r²SCAN single point, 4 runs (8 atoms): from 9 s (75 k-points, spin-polarised) to 14 s (256 k-points, spin-polarised, light settings) on 4 vCPUs (AMD EPYC), summing to 44 s.", "r²SCAN relaxation (8 atoms, 405 k-points, 5 steps): 16 s on 4 vCPUs (AMD EPYC).", "r²SCAN relaxation (8 atoms, 726 k-points, 5 steps): 11 s on 16 vCPUs (AMD EPYC).", "r²SCAN single point with band energies (8 atoms, 405 k-points, bands at 147 k-points): 26 s on 4 vCPUs (AMD EPYC).", "r²SCAN single point with density of states (8 atoms, 196 k-points, 1,568-point k-mesh for the density of states): 17 s on 4 vCPUs (AMD EPYC).", "r²SCAN+SOC single point with density of states (8 atoms, 196 k-points, 1,568-point k-mesh for the density of states): 20 s on 16 vCPUs (AMD EPYC).", "Together these used 16 vCPU-minutes."]}}